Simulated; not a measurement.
{"formula": "Bi2FeF11", "space_group": "Ibam", "property": "altermagnetism and spin splitting", "method": {"name": "r²SCAN+U (U = 2.5 eV on Fe)", "program": "dft", "known_error": "Its classing of a given order agreed with a second analysis for all 137 antiferromagnets in our tests, so it is as sure as the calculated order and structure."}, "notes": ["These values belong to the calculated collinear order, which may well not be the real one, and another order would have others.", "The values leave out spin–orbit coupling.", "The remaining notes are on the crystal's structure and ground state.", "r²SCAN+U can choose the wrong magnetic order, or give one to a crystal that really has none."], "caution": "The crystal's structure or ground state is in some doubt; see the notes after the results.", "structure": {"cell": {"a": 8.187, "b": 9.949, "c": 10.316}, "sites": [["Bi", "8j", 0.1321, 0.3108, 0], ["Fe", "4a", 0, 0, 0.25], ["F", "4d", 0.5, 0, 0], ["F", "8j", 0.1376, 0.7135, 0], ["F", "16k", 0.0763, 0.1315, 0.1334], ["F", "16k", 0.2426, 0.4044, 0.1563]], "relaxed_in": "r²SCAN+U (U = 2.5 eV on Fe)", "starting_structure": "a calculated one from the Alexandria database"}, "values": {"is_altermagnet": false, "largest_spin_moment_within_a_sphere_μB": 3.99}, "ground_state": {"method": "r²SCAN+U", "program": "dft", "energy_above_hull_meV_per_atom": 138, "magnetic_order": "antiferromagnetic", "kind_of_order_is_decided_in_this_method": false}, "notes_on_the_results": {"notes": ["In the calculated order, spins are parallel out to 5.16 Å, and opposed in half of the Fe–Fe pairs at 6.44 Å and in all at 8.19 Å. The real crystal's pattern can be another.", "It isn't an altermagnet, since a translation takes one spin's atoms to the other's, which makes the two spins' bands the same at every k-point. None of the orders that were searched is one.", "The remaining notes are on the crystal's structure and ground state.", "The magnetic order is undecided, since the lowest states are too close to rank with confidence.", "The ground state's Fermi level lies about 1.0 eV below a gap of about 1.1 eV, with 8 holes between them for every 56 atoms.", "The crystal comes out as a metal with its U, which suits insulators: a U favours moments, and an order of charges or orbitals that would open a gap can be missed."]}}